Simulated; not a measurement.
{"formula": "Rb4Ca3H10", "space_group": "I4/mmm", "property": "phonon spectrum", "method": {"name": "harmonic phonons by finite displacements in r²SCAN", "program": "The DFT code for the forces and phonopy 4.13 for the interpolation, with our own scripts for the force constants and sums", "known_error": "In our tests of r²SCAN on insulators without moments, the highest optical frequency at Γ, without any longitudinal shift, was typically 1.3% from the measured one (91 crystals) and the entropy at 298 K 1.2% (62), with nine in ten within about 6 and 4%, but one soft polar mode was 30% too low."}, "notes": ["The force constants are from frozen waves at 4 distinct wavevectors, on a superlattice that is at least 9 Å across.", "The LO–TO splitting is from Born charges and ε∞ found by perturbation theory with r²SCAN.", "On a superlattice under 10 Å across the displacements may be off by 5% or more, since it has few of the long waves on which they rest.", "The sums over the modes are given whether or not the crystal survives to each temperature, and leave out anharmonicity and thermal expansion.", "An instability between the calculated wavevectors could be missed, as could a weak one to a uniform strain.", "The Debye temperature is that of a Debye spectrum with the same mean frequency, and can lie far from the usual one, which rests on the sound waves.", "The dispersion's lines are in the reciprocal axes of the conventional cell, and run from Γ up to the wave that doubles the primitive cell. A point with * is interpolated, which is least sure for the lowest branches, and can make a real mode imaginary. At ζ = 0 the longitudinal modes have their shift for that direction. On a superlattice under 10 Å across, a low mode with * can be off by half or more, as one was in our test of HfVGe.", "Wavevectors q are in the reciprocal axes of the conventional cell.", "The remaining notes are on the crystal's structure and ground state.", "The gap in r²SCAN is typically 20 to 30% too narrow, by our tests."], "structure": {"cell": {"a": 4.504, "c": 32.804}, "sites": [["Rb", "4e", 0, 0, 0.2963], ["Rb", "4e", 0, 0, 0.4314], ["Ca", "2a", 0, 0, 0], ["Ca", "4e", 0, 0, 0.1381], ["H", "4c", 0, 0.5, 0], ["H", "4e", 0, 0, 0.069], ["H", "4e", 0, 0, 0.2079], ["H", "8g", 0, 0.5, 0.1376]], "relaxed_in": "r²SCAN", "starting_structure": "a calculated one from the Alexandria database"}, "values": {"has_imaginary_modes": false, "highest_frequency_cm-1": 1323, "optical_frequencies_at_gamma_cm-1": [39, 39, 48, 48, 60, 60, 70, 72, 89, 109, 109, 113, 113, 114, 114, 115, 141, 170, 392, 392, 424, 424, 433, 436, 436, 460, 462, 462, 468, 468, 471, 479, 479, 484, 484, 530, 713, 721, 940, 971, 1135, 1135, 1137, 1137, 1137, 1137, 1182, 1235], "frequencies_at_zone_boundary_cm-1": {"q = (0, 0, 1)": [21, 21, 28, 28, 39, 45, 53, 53, 59, 59, 84, 87, 109, 109, 113, 113, 114, 114, 123, 148, 168, 393, 393, 419, 419, 433, 441, 441, 460, 460, 461, 468, 468, 470, 479, 479, 484, 484, 704, 715, 721, 971, 1022, 1135, 1135, 1137, 1137, 1137, 1137, 1223, 1235], "q = (1/2, 0, 1/2)": [54, 54, 60, 60, 61, 61, 63, 64, 68, 72, 76, 84, 116, 125, 125, 134, 152, 181, 186, 190, 195, 266, 329, 405, 435, 435, 472, 478, 480, 484, 493, 494, 497, 508, 524, 527, 533, 676, 677, 727, 729, 910, 910, 1114, 1124, 1133, 1135, 1135, 1265, 1273, 1291], "q = (1/2, 1/2, 0)": [60, 60, 61, 65, 65, 66, 67, 68, 70, 70, 70, 71, 145, 171, 198, 198, 199, 200, 200, 206, 211, 215, 236, 244, 247, 258, 307, 342, 396, 429, 500, 528, 561, 581, 623, 631, 654, 657, 674, 698, 720, 892, 892, 1109, 1119, 1144, 1145, 1145, 1309, 1312, 1323]}, "dispersion_cm-1": {"(ζ, 0, 0)": {"ζ = 0": [0, 0, 0, 39, 39, 48, 48, 60, 60, 70, 73, 89, 109, 113, 113, 113, 114, 115, 122, 141, 169, 392, 404, 424, 424, 433, 436, 439, 460, 462, 462, 468, 469, 471, 479, 484, 484, 530, 701, 713, 721, 940, 971, 1135, 1135, 1137, 1137, 1137, 1182, 1227, 1235], "ζ = 1/2*": [54, 54, 60, 60, 61, 62, 62, 64, 68, 72, 76, 84, 116, 125, 125, 134, 152, 181, 186, 190, 195, 266, 329, 405, 435, 435, 473, 478, 479, 484, 493, 494, 497, 509, 524, 527, 533, 676, 677, 727, 729, 910, 911, 1114, 1124, 1133, 1135, 1135, 1265, 1273, 1291], "ζ = 1": [21, 21, 28, 28, 39, 45, 53, 53, 59, 59, 84, 87, 109, 109, 113, 113, 114, 114, 123, 148, 168, 393, 393, 419, 419, 433, 441, 441, 460, 460, 461, 468, 468, 470, 479, 479, 484, 484, 704, 715, 721, 971, 1022, 1135, 1135, 1137, 1137, 1137, 1137, 1223, 1235]}, "(ζ, ζ, 0)": {"ζ = 0": [0, 0, 0, 39, 39, 48, 48, 60, 60, 70, 73, 89, 109, 113, 113, 113, 114, 115, 122, 141, 169, 392, 404, 424, 424, 433, 436, 439, 460, 462, 462, 468, 469, 471, 479, 484, 484, 530, 701, 713, 721, 940, 971, 1135, 1135, 1137, 1137, 1137, 1182, 1227, 1235], "ζ = 1/4*": [52, 54, 56, 58, 60, 61, 62, 66, 67, 69, 70, 79, 128, 149, 155, 161, 162, 163, 166, 175, 178, 329, 339, 362, 367, 376, 384, 387, 418, 422, 483, 503, 537, 547, 578, 589, 610, 625, 685, 707, 716, 901, 920, 1114, 1124, 1140, 1141, 1141, 1265, 1266, 1283], "ζ = 1/2": [60, 60, 61, 65, 65, 66, 67, 68, 70, 70, 70, 71, 145, 171, 198, 198, 199, 200, 200, 206, 211, 215, 236, 244, 247, 258, 307, 342, 396, 429, 500, 528, 561, 581, 623, 631, 654, 657, 674, 698, 720, 892, 892, 1109, 1119, 1144, 1145, 1145, 1309, 1312, 1323]}, "(0, 0, ζ)": {"ζ = 0": [0, 0, 0, 39, 39, 48, 48, 60, 60, 70, 73, 89, 109, 109, 113, 113, 114, 114, 127, 141, 170, 392, 392, 424, 424, 433, 436, 436, 460, 462, 462, 468, 468, 471, 479, 479, 484, 484, 705, 713, 722, 971, 1022, 1135, 1135, 1137, 1137, 1137, 1137, 1223, 1235], "ζ = 1/2*": [12, 12, 22, 34, 34, 51, 51, 59, 60, 60, 80, 89, 109, 109, 113, 113, 114, 114, 125, 145, 169, 392, 392, 421, 421, 433, 439, 439, 460, 461, 461, 468, 468, 470, 479, 479, 484, 484, 705, 714, 722, 971, 1022, 1135, 1135, 1137, 1137, 1137, 1137, 1223, 1235], "ζ = 1": [21, 21, 28, 28, 39, 45, 53, 53, 59, 59, 84, 87, 109, 109, 113, 113, 114, 114, 123, 148, 168, 393, 393, 419, 419, 433, 441, 441, 460, 460, 461, 468, 468, 470, 479, 479, 484, 484, 704, 715, 721, 971, 1022, 1135, 1135, 1137, 1137, 1137, 1137, 1223, 1235]}}, "density_of_states": {"bin_width_cm-1": 100, "percent_of_modes": [24, 17, 2, 7, 13, 8, 5, 4, 1, 3, 0, 10, 5, 1]}, "mean_frequency_cm-1": 459, "mean_frequency_by_element_cm-1": {"Rb": 66, "Ca": 175, "H": 702}, "debye_temperature_of_the_mean_frequency_K": 881, "widest_gap_cm-1": 163, "branch_groups": [{"branches": 12, "range_cm-1": [0, 89], "kinetic_energy_percent": {"Rb": 96}}, {"branches": 29, "range_cm-1": [109, 729], "kinetic_energy_percent": {"H": 69, "Ca": 29}}, {"branches": 2, "range_cm-1": [892, 1022], "kinetic_energy_percent": {"H": 99}}, {"branches": 8, "range_cm-1": [1109, 1323], "kinetic_energy_percent": {"H": 99}}], "zero_point_energy_meV_per_atom": 85.4, "vibrational_free_energy_meV_per_atom": {"50 K": 85, "100 K": 82, "200 K": 68, "298 K": 48, "600 K": -45, "1000 K": -221}, "vibrational_entropy_J_per_K_mol_atoms": {"50 K": 3.6, "100 K": 8.7, "200 K": 16.5, "298 K": 22.6, "600 K": 36.2, "1000 K": 47.8}, "isochoric_heat_capacity_J_per_K_mol_atoms": {"50 K": 5.6, "100 K": 9.1, "200 K": 13.8, "298 K": 16.9, "600 K": 21.6, "1000 K": 23.5}, "isochoric_specific_heat_at_298_K_J_per_g_K": 0.607, "mean_on_site_force_constant_N_per_m": {"Rb": 25, "Ca": 103, "H": 36}, "rms_displacement_along_one_axis_at_298_K_Å": {"Rb": 0.154, "Ca": 0.108, "H": 0.21}, "rms_displacement_along_one_axis_at_0_K_Å": {"Rb": 0.057, "Ca": 0.054, "H": 0.174}, "rms_displacement_by_axis_at_298_K_Å": {"Rb": {"c": 0.147, "perpendicular to c": 0.157}, "Ca": {"c": 0.112, "perpendicular to c": 0.106}, "H": {"c": 0.207, "perpendicular to c": 0.211}}}, "ground_state": {"method": "r²SCAN", "program": "dft", "energy_above_hull_meV_per_atom": 7, "magnetic_order": "none"}, "notes_on_the_results": {"notes": ["The optical frequencies at Γ are without the shift of the longitudinal modes, which takes none above the highest.", "The zone's boundary is listed only where a wave doubles the cell. The softest mode there has 72% of its kinetic energy on Rb and 26% on Ca, and moves the atoms mostly perpendicular to c."]}, "run_times": {"this_property": ["r²SCAN single point (17 atoms, 72 k-points): 19 s on 4 vCPUs (Intel Xeon).", "r²SCAN single point, 51 runs: from 9 s (17 atoms, 72 k-points) to 31 s (34 atoms, 36 k-points) on 16 vCPUs (Intel Xeon), summing to 16 min.", "r²SCAN DFPT permittivity and Born charges with their ground state (17 atoms, 25 k-points, further k-points of its own for the field's response): 16 s on 16 vCPUs (Intel Xeon).", "phonopy, phonon spectrum and thermal properties from given force constants (17 atoms): 5 s on 4 vCPUs (AMD EPYC).", "phonopy, phonon density of states from given force constants (17 atoms): 3 s on 4 vCPUs (AMD EPYC).", "phonopy, phonon dispersion from given force constants (17 atoms): 2 s on 4 vCPUs (AMD EPYC).", "Together these used 4.5 vCPU-hours."]}}